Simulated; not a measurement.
{"formula": "Zr2MnRu", "space_group": "P4/mmm", "property": "optical response and colour of a metal", "method": {"name": "r²SCAN", "program": "dft", "known_error": "In our tests on 21 metals, its reflectance near 633 nm missed the measured one by 4 percentage points in the median, but by 19 to 28 in copper, TiN and AuAl₂, and in an earlier test by 38 in VN."}, "notes": ["The spectrum is that of independent particles, without local fields or spin–orbit coupling. The free electrons' damping isn't calculated, but taken as 0.1 eV. The transitions between bands are smeared by 0.1 eV, and their lifetimes, which would smooth peaks and dips, are left out.", "A reflectance is a flat surface's at normal incidence, and the colour is that of its mirror reflection in daylight. They and ε are means over polarisations. The film is free-standing and has that mean ε, and the sunlight is AM1.5G. The sphere is far smaller than the wavelength, and a value for a range is a mean over photon energy.", "These are the figures of the magnetic order that is given, and can change much with that order. The plasma energy and colour can be far off if the moments are false.", "The lowest plasmon is taken as the first energy at which ε₁ rises through zero with an ε₂ under 2, or under 5 if that zero is sharp. The strongest peak of energy loss can lie far higher. Over 8 eV ε₁ often grazes zero, so the plasmon can be many eV wide, and another zero could have counted. Its energy hasn't been tested against measurement.", "The remaining notes are on the crystal's structure and ground state.", "r²SCAN can give a metal moments that are too large, or that the real one lacks, and can choose the wrong order."], "values": {"unscreened_plasma_energy_of_free_electrons_eV": 3.52, "least_unscreened_plasma_energy_over_polarisations_eV": 3.35, "polarisation_of_plasmon_and_onset": "along c", "lowest_plasmon_eV": 11.09, "interband_onset_eV": null, "reflectance_percent": {"450 nm": 51, "550 nm": 54, "633 nm": 60, "650 nm": 60}, "permittivity_at_633_nm": {"ε1": -3.9, "ε2": 25}, "interband_ε2": {"0.5 eV": 62, "0.75 eV": 50, "1 eV": 58, "1.25 eV": 46, "1.5 eV": 31, "2 eV": 23, "3 eV": 16, "5 eV": 11}, "plasmonic_quality_−ε1/ε2_at_633_nm": 0.16, "colour_CIELAB": {"L*": 79, "a*": 3, "b*": 5, "C*": 6}, "sunlight_absorbed_by_an_opaque_piece_percent": 39, "daylight_through_a_10_nm_film_percent": 22, "width_of_hyperbolic_range_eV": 0.0, "absorption_of_a_small_sphere_in_water_um2_per_um3": {"400 to 700 nm": 14, "700 to 1350 nm": 3.9}, "mean_interband_ε2_from_800_to_2500_nm": 49}, "structure": {"cell": {"a": 4.652, "c": 3.253}, "sites": [["Zr", "2e", 0, 0.5, 0.5], ["Mn", "1a", 0, 0, 0], ["Ru", "1c", 0.5, 0.5, 0]], "relaxed_in": "r²SCAN", "starting_structure": "a calculated one from the Alexandria database"}, "ground_state": {"method": "r²SCAN", "program": "dft", "energy_above_hull_meV_per_atom": 90, "magnetic_order": "antiferromagnetic"}, "notes_on_the_results": {"notes": ["The free electrons' plasma energy is 3.52 eV (3.3 across c and 3.9 along c). The plasmon is given for light polarised along c, where the crystal conducts best. That polarisation's ε₁ first rises through zero at 0.71 eV, but with an ε₂ of 48 that is too damped to count as a plasmon. The lowest zero that is sharp, or has little loss, is the plasmon at 11.09 eV.", "For light polarised along c, the ε₂ of the transitions between bands is already over 1 at 0.3 eV, the lowest energy that is looked at, so no onset is given. A clear window, in which it stays under 1 just above the plasmon, is looked for only where the plasmon lies under 5 eV.", "The absorption of a small sphere of it in water has no strong, clear peak between 0.5 and 5 eV, but rises to 47 μm² per μm³ by 5 eV. The sphere's plasmon needs ε₁ near −3.5 and a small ε₂.", "From 2.40 eV to 3.46 eV, ε₁ is negative for one polarisation and positive for another, and that is the widest of several such stretches. But to count as hyperbolic it has to be larger in size than ε₂ in both, and no such range is 0.05 eV wide. Within that stretch it comes nearest at 3.12 eV, where ε is 2.8 + 16i across c and −2.6 + 16i along c."]}, "run_times": {"this_property": ["r²SCAN single point with independent-particle optics (8 atoms, 648 k-points, 324-point k-mesh for the optics, 139 bands, k·p interpolation between the k-points, spin-polarised): 5.3 min on 4 vCPUs (Intel Xeon)."]}}